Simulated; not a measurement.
{"formula": "Eu3In2P4", "space_group": "Pnnm", "property": "relaxed structure and ground state", "method": {"name": "optB86b-vdW", "program": "VASP 6.6.1", "in_general": "The crystal is relaxed with density functional theory in VASP, a plane-wave PAW code, using optB86b-vdW, a nonlocal van der Waals functional, with spin. DFT starts from a learned potential's guess (PET-MAD or PET-OMat) where that lies near the starting structure, and from the starting structure too where the guess goes far. A few collinear magnetic orders are tried wherever a moment survives, and the relaxation keeps the starting symmetry unless such an order lowers it. All this is at 0 K, for perfectly ordered crystals, without zero-point energy, spin–orbit coupling or a Hubbard U. VASP gives the energies, forces and stresses, and our own optimiser moves the atoms and the cell, with the stress corrected for the finite cutoff."}, "caution": "Some of these results are doubtful; see the notes after them.", "structure": {"cell": {"a": 6.447, "b": 15.845, "c": 4.297}, "sites": [["Eu", "2a", 0, 0, 0], ["Eu", "4g", 0.299, 0.1976, 0], ["In", "4g", 0.1471, 0.4105, 0], ["P", "4g", 0.2197, 0.8278, 0], ["P", "4g", 0.2522, 0.5714, 0]], "relaxed_in": "optB86b-vdW", "starting_structure": "a measured one from the Crystallography Open Database", "before_relaxation": {"space_group": "Pnnm", "cell": {"a": 6.699, "b": 16.097, "c": 4.271}, "sites": [["Eu", "2a", 0, 0, 0], ["Eu", "4g", 0.2901, 0.1985, 0], ["In", "4g", 0.1376, 0.4138, 0], ["P", "4g", 0.2395, 0.8324, 0], ["P", "4g", 0.2425, 0.5687, 0]]}}, "values": {"volume_Å3_per_atom": 24.39, "density_g_per_cm3": 6.12, "formation_energy_eV_per_atom": -0.924, "band_gap_eV": 0.0, "magnetic_order": "ferromagnetic", "net_spin_moment_μB_per_formula_unit": 20.89, "largest_atomic_spin_moment_μB": 6.72}, "measured": ["Measured at 90 K: a = 6.699 Å, b = 16.097 Å and c = 4.271 Å (Jiang et al., Inorganic Chemistry, 2005; COD 4309280). The relaxed volume is 4.7% smaller. In the measured cell, the relaxed fractional coordinates put every atom within 0.16 Å of its measured place."], "notes_on_the_results": {"notes": ["Relaxed Eu₃In₂P₄: space group Pnnm, 18 atoms in the primitive cell, 24.39 Å³ per atom, 6.12 g/cm³", "Neighbours: Eu1 has 6 P (4 at 2.91 and 2 at 3.07 Å), 4 In at 3.44 Å and 2 Eu at 3.68 Å [EuP₆ octahedron, angles 85 to 95°]. Eu2 has 6 P at 2.95 to 3.37 Å, 3 In (1 at 3.51 and 2 at 3.55 Å) and 1 Eu at 3.68 Å [EuP₆ octahedron, uneven bonds, angles 79 to 97°]. In has 4 P (1 at 2.59, 1 at 2.64 and 2 at 2.66 Å), 1 In at 3.41 Å and 5 Eu (2 at 3.44, 1 at 3.51 and 2 at 3.55 Å) [InP₄ tetrahedron, angles 99 to 113°]. P1 has 2 In at 2.66 Å (108° apart) and 5 Eu at 2.98 to 3.37 Å. P2 has 2 In at 2.59 and 2.64 Å (81° apart) and 4 Eu (2 at 2.91 and 2 at 2.95 Å).", "Formation energy: −0.924 eV per atom, from bcc Eu (space group Im-3m, antiferromagnetic in optB86b-vdW), tetragonal In (space group I4/mmm) and black P (space group Cmce; measured enthalpies usually start from red P or else from white P, which lies higher).", "Magnetism: ferromagnetic, with a net moment of 20.89 μB per formula unit (μ₀M = 1.109 T). The moments within atomic spheres, whose radii are about 0.4 of each atom's shortest bond and so grow with it, are Eu1 6.65, Eu2 6.72, P2 −0.04 μB.", "This is the lowest state found from 17 collinear starts. On the structure relaxed from parallel spins, rougher runs with fewer k-points give the states these energies in meV per Eu, by the share of pairs that are opposed: parallel, −18.2; 1/4 of Eu1–Eu2 at 3.68 Å, half of Eu2–Eu2 at 4.21 Å and half at 6.78 Å, −9.7; half of Eu1–Eu2 at 3.68 Å, none of Eu2–Eu2 at 4.21 Å and none at 6.78 Å, −9.2; all of Eu1–Eu2 at 3.68 Å, none of Eu2–Eu2 at 4.21 Å and none at 6.78 Å, 0. With the full k-points, and relaxed only where that promised a gain, the best other state lies 7.5 meV per Eu higher. The list leaves out further states, from −8.4 up.", "Band gap (optB86b-vdW): none, as the valence and conduction bands overlap, by at least 0.39 eV. The density of states at the Fermi level, averaged over about 0.1 eV, is 0.26 per eV per atom. Its spin polarisation is 62%, in favour of the majority spin. It isn't a half-metal: the minority spin has a gap of 0.79 eV, but the Fermi level lies 0.26 eV above it. But optB86b-vdW puts europium's filled 4f states too high, which often closes a gap, and makes what is said of the two spins unreliable. The electrons here nearly fill whole bands, so the real crystal may well be a semiconductor."], "on_the_method": {"caveats": ["The density of states at the Fermi level, averaged over about 0.1 eV, is 0.26 per eV per atom. Its spin polarisation is 62%, in favour of the majority spin. It isn't a half-metal: the minority spin has a gap of 0.79 eV, but the Fermi level lies 0.26 eV above it. But optB86b-vdW puts europium's filled 4f states too high, which often closes a gap, and makes what is said of the two spins unreliable."]}}, "run_times": {"this_calculation": ["VASP, optB86b-vdW single point, 21 runs (spin-polarised): from 3.8 min (18 atoms, 12 k-points, light settings) to 49 min (36 atoms, 32 k-points, light settings) on 32 vCPUs, summing to 5.4 h.", "The learned potential PET-OMat, finite-difference Hessian to precondition DFT's relaxation, 2 runs (18 atoms): 12 to 15 s each on 4 vCPUs (Intel Xeon).", "VASP, optB86b-vdW relaxation, 2 runs (18 atoms, 48 k-points, spin-polarised): 21 min (3 steps) and 82 min (5 steps) on 32 vCPUs (Intel Xeon).", "VASP, optB86b-vdW single point with band energies (18 atoms, 112 k-points, bands at 90 k-points, spin-polarised): 48 min on 32 vCPUs (Intel Xeon).", "Together these used 254 vCPU-hours."]}}